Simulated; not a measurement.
{"material": "amorphous In₀.₇Ti₀.₃O₁N₀.₄₃ on 4H-SiC", "family": "amorphous insulators on GaN and silicon carbide", "design": {"channel": "4H-SiC", "host": "In", "guest": "Ti", "share": 0.3, "nitrogen": 0.3}, "what": "one periodic stack of amorphous In₀.₇Ti₀.₃O₁N₀.₄₃ and 4H-SiC(0001), with two interfaces", "formula": "In33Ti14C120H24N23O55Si120", "method": "Quenched from the melt with the learned potential PET-MAD, and partly relaxed in r²SCAN with the channel's inner planes held. The barriers use this stack's line-up, HSE06 edges for the channel, and dielectric-dependent PBE0 edges for the vibrating glass. The channel is two mirrored halves, whose backs are capped with hydrogen and face each other across a gap.", "check_against_measurements": {"summary": "Barriers for holes were compared with 18 photoemission values from three groups, mostly of simple oxides on GaN. A change of insulator within one group's values was 0.63 eV off, against 1.03 eV for predicting no change, but among the metal oxides alone it was hardly better than predicting no change. Barriers for electrons failed the same check (1.6 eV off, no better than no change), and oxynitrides, the interface's own dipole and the other properties are unchecked.", "properties": {"barrier for holes": {"bar": "missed, with an error in a change of 0.63 eV, where 0.5 was allowed and predicting no change gives 1.03", "least_change_taken_as_resolved": "0.65 eV"}}, "failed": {"barrier for electrons": "an error in a change of 1.63 eV, against a bar of 0.50 and 1.60 for predicting no change"}}, "caveats": ["By our own rule, a cell is partly crystallised if its cations' strongest Bragg peak is over half a perfect crystal's. Glassy ones have 0.15 to 0.4 of it, and some lie between.", "The hybrid's gaps of these glasses can miss those of real films by about 2 eV either way. Silica's is 9.9 eV against a measured 8.9 (Afanas'ev and Stesmans, 2000), and MgO's barriers on GaN are 2.3 eV for holes and 0.1 for electrons, against a measured 1.2 and 2.8 (Supardan and colleagues, 2019)."], "caution": "Some of these results are doubtful; see the notes after them.", "quench_ps": 13.8, "partly_crystallised": false, "strongest_bragg_peak_of_the_cations": 0.319, "barriers_ev": {"electrons": -1.811, "holes": 1.119}, "r2scan_gap_at_one_k_point_ev": 0.007, "largest_force_left_ev_angstrom": 0.362, "structure_from_learned_potential": {"lattice_angstrom": [[9.228, 5.328, 0.0], [-9.228, 5.328, 0.0], [0.0, 0.0, 46.591]], "sites_fractional": [["Si", 0.9947, 0.498, 0.5885], ["Si", 0.1642, 0.837, 0.5899], ["Si", 0.9942, 0.0019, 0.5909], ["Si", 0.154, 0.3303, 0.5897], ["Si", 0.3319, 0.6648, 0.5888], ["Si", 0.3303, 0.1705, 0.5891], ["Si", 0.4995, 0.5002, 0.5887], ["Si", 0.6653, 0.8289, 0.5887], ["Si", 0.498, 0.9979, 0.5879], ["Si", 0.6652, 0.3339, 0.5882], ["Si", 0.8338, 0.6672, 0.5889], ["Si", 0.823, 0.1661, 0.5865], ["C", 0.1648, 0.6672, 0.5759], ["C", 0.3316, 0.0024, 0.5755], ["C", 0.1627, 0.167, 0.5754], ["C", 0.3298, 0.4972, 0.5757], ["C", 0.4986, 0.8309, 0.5748], ["C", 0.4979, 0.3344, 0.575], ["C", 0.6658, 0.6643, 0.5747], ["C", 0.8287, 0.9994, 0.5749], ["C", 0.6589, 0.1657, 0.5733], ["C", 0.8318, 0.5012, 0.5743], ["C", 0.9981, 0.8359, 0.5756], ["C", 0.993, 0.3326, 0.5739], ["Si", 0.1662, 0.6668, 0.5349], ["Si", 0.3327, 0.0005, 0.5348], ["Si", 0.1657, 0.1664, 0.535], ["Si", 0.3326, 0.4992, 0.5349], ["Si", 0.4999, 0.8329, 0.5344], ["Si", 0.4999, 0.3334, 0.5344], ["Si", 0.6666, 0.6661, 0.5344], ["Si", 0.8328, 0.9997, 0.5346], ["Si", 0.6652, 0.1668, 0.5337], ["Si", 0.8329, 0.4999, 0.5343], ["Si", 0.9999, 0.8342, 0.535], ["Si", 0.9992, 0.3334, 0.5341], ["C", 0.1667, 0.5, 0.5207], ["C", 0.3333, 0.8333, 0.5207], ["C", 0.1667, 1.0, 0.5207], ["C", 0.3333, 0.3333, 0.5207], ["C", 0.5, 0.6667, 0.5207], ["C", 0.5, 0.1667, 0.5207], ["C", 0.6667, 0.5, 0.5207], ["C", 0.8333, 0.8333, 0.5207], ["C", 0.6667, 1.0, 0.5207], ["C", 0.8333, 0.3333, 0.5207], ["C", 0.0, 0.6667, 0.5207], ["C", 0.0, 0.1667, 0.5207], ["Si", 0.1667, 0.5, 0.4801], ["Si", 0.3333, 0.8333, 0.4801], ["Si", 0.1667, 1.0, 0.4801], ["Si", 0.3333, 0.3333, 0.4801], ["Si", 0.5, 0.6667, 0.4801], ["Si", 0.5, 0.1667, 0.4801], ["Si", 0.6667, 0.5, 0.4801], ["Si", 0.8333, 0.8333, 0.4801], ["Si", 0.6667, 1.0, 0.4801], ["Si", 0.8333, 0.3333, 0.4801], ["Si", 0.0, 0.6667, 0.4801], ["Si", 0.0, 0.1667, 0.4801], ["C", 0.1667, 0.6667, 0.4666], ["C", 0.3333, 0.0, 0.4666], ["C", 0.1667, 0.1667, 0.4666], ["C", 0.3333, 0.5, 0.4666], ["C", 0.5, 0.8333, 0.4666], ["C", 0.5, 0.3333, 0.4666], ["C", 0.6667, 0.6667, 0.4666], ["C", 0.8333, 0.0, 0.4666], ["C", 0.6667, 0.1667, 0.4666], ["C", 0.8333, 0.5, 0.4666], ["C", 0.0, 0.8333, 0.4666], ["C", 0.0, 0.3333, 0.4666], ["Si", 0.1667, 0.6667, 0.426], ["Si", 0.3333, 0.0, 0.426], ["Si", 0.1667, 0.1667, 0.426], ["Si", 0.3333, 0.5, 0.426], ["Si", 0.5, 0.8333, 0.426], ["Si", 0.5, 0.3333, 0.426], ["Si", 0.6667, 0.6667, 0.426], ["Si", 0.8333, 0.0, 0.426], ["Si", 0.6667, 0.1667, 0.426], ["Si", 0.8333, 0.5, 0.426], ["Si", 0.0, 0.8333, 0.426], ["Si", 0.0, 0.3333, 0.426], ["C", 1.0, 0.5, 0.4127], ["C", 0.1667, 0.8333, 0.4127], ["C", 0.0, 0.0, 0.4127], ["C", 0.1667, 0.3333, 0.4127], ["C", 0.3333, 0.6667, 0.4127], ["C", 0.3333, 0.1667, 0.4127], ["C", 0.5, 0.5, 0.4127], ["C", 0.6667, 0.8333, 0.4127], ["C", 0.5, 1.0, 0.4127], ["C", 0.6667, 0.3333, 0.4127], ["C", 0.8333, 0.6667, 0.4127], ["C", 0.8333, 0.1667, 0.4127], ["Si", 1.0, 0.5, 0.372], ["Si", 0.1667, 0.8333, 0.372], ["Si", 0.0, 0.0, 0.372], ["Si", 0.1667, 0.3333, 0.372], ["Si", 0.3333, 0.6667, 0.372], ["Si", 0.3333, 0.1667, 0.372], ["Si", 0.5, 0.5, 0.372], ["Si", 0.6667, 0.8333, 0.372], ["Si", 0.5, 1.0, 0.372], ["Si", 0.6667, 0.3333, 0.372], ["Si", 0.8333, 0.6667, 0.372], ["Si", 0.8333, 0.1667, 0.372], ["C", 0.1667, 0.6667, 0.3585], ["C", 0.3333, 0.0, 0.3585], ["C", 0.1667, 0.1667, 0.3585], ["C", 0.3333, 0.5, 0.3585], ["C", 0.5, 0.8333, 0.3585], ["C", 0.5, 0.3333, 0.3585], ["C", 0.6667, 0.6667, 0.3585], ["C", 0.8333, 0.0, 0.3585], ["C", 0.6667, 0.1667, 0.3585], ["C", 0.8333, 0.5, 0.3585], ["C", 0.0, 0.8333, 0.3585], ["C", 0.0, 0.3333, 0.3585], ["H", 0.1667, 0.6667, 0.3355], ["H", 0.3333, 0.0, 0.3355], ["H", 0.1667, 0.1667, 0.3355], ["H", 0.3333, 0.5, 0.3355], ["H", 0.5, 0.8333, 0.3355], ["H", 0.5, 0.3333, 0.3355], ["H", 0.6667, 0.6667, 0.3355], ["H", 0.8333, 0.0, 0.3355], ["H", 0.6667, 0.1667, 0.3355], ["H", 0.8333, 0.5, 0.3355], ["H", 0.0, 0.8333, 0.3355], ["H", 0.0, 0.3333, 0.3355], ["Si", 0.0073, 0.5073, 0.9987], ["Si", 0.1691, 0.8366, 0.9999], ["Si", 0.0048, 0.0038, 0.0005], ["Si", 0.1674, 0.3348, 0.001], ["Si", 0.3365, 0.6709, 0.9984], ["Si", 0.3365, 0.1708, 0.9996], ["Si", 0.5006, 0.5022, 0.0001], ["Si", 0.6697, 0.8336, 0.9998], ["Si", 0.5024, 0.0028, 0.9997], ["Si", 0.6726, 0.3418, 0.9981], ["Si", 0.841, 0.6741, 0.0003], ["Si", 0.8358, 0.1673, 0.0002], ["C", 0.1709, 0.6713, 0.0136], ["C", 0.3361, 0.0031, 0.0131], ["C", 0.1698, 0.1692, 0.0144], ["C", 0.3348, 0.5033, 0.0134], ["C", 0.5034, 0.8366, 0.0132], ["C", 0.504, 0.3366, 0.0132], ["C", 0.67, 0.6679, 0.0136], ["C", 0.8366, 0.0018, 0.0136], ["C", 0.6695, 0.1714, 0.0128], ["C", 0.8385, 0.5052, 0.0129], ["C", 0.0043, 0.8381, 0.0142], ["C", 0.0005, 0.3363, 0.0133], ["Si", 0.1674, 0.6674, 0.0537], ["Si", 0.3338, 0.0003, 0.0537], ["Si", 0.1673, 0.1669, 0.0542], ["Si", 0.3336, 0.5009, 0.0537], ["Si", 0.5003, 0.8338, 0.0536], ["Si", 0.5009, 0.3338, 0.0536], ["Si", 0.6671, 0.6666, 0.0538], ["Si", 0.8338, 0.0003, 0.0539], ["Si", 0.6671, 0.1678, 0.0535], ["Si", 0.8341, 0.5006, 0.0535], ["Si", 0.0007, 0.834, 0.0542], ["Si", 0.9998, 0.3341, 0.0538], ["C", 0.1667, 0.5, 0.0674], ["C", 0.3333, 0.8333, 0.0674], ["C", 0.1667, 1.0, 0.0674], ["C", 0.3333, 0.3333, 0.0674], ["C", 0.5, 0.6667, 0.0674], ["C", 0.5, 0.1667, 0.0674], ["C", 0.6667, 0.5, 0.0674], ["C", 0.8333, 0.8333, 0.0674], ["C", 0.6667, 1.0, 0.0674], ["C", 0.8333, 0.3333, 0.0674], ["C", 0.0, 0.6667, 0.0674], ["C", 0.0, 0.1667, 0.0674], ["Si", 0.1667, 0.5, 0.1081], ["Si", 0.3333, 0.8333, 0.1081], ["Si", 0.1667, 1.0, 0.1081], ["Si", 0.3333, 0.3333, 0.1081], ["Si", 0.5, 0.6667, 0.1081], ["Si", 0.5, 0.1667, 0.1081], ["Si", 0.6667, 0.5, 0.1081], ["Si", 0.8333, 0.8333, 0.1081], ["Si", 0.6667, 1.0, 0.1081], ["Si", 0.8333, 0.3333, 0.1081], ["Si", 0.0, 0.6667, 0.1081], ["Si", 0.0, 0.1667, 0.1081], ["C", 0.1667, 0.6667, 0.1216], ["C", 0.3333, 0.0, 0.1216], ["C", 0.1667, 0.1667, 0.1216], ["C", 0.3333, 0.5, 0.1216], ["C", 0.5, 0.8333, 0.1216], ["C", 0.5, 0.3333, 0.1216], ["C", 0.6667, 0.6667, 0.1216], ["C", 0.8333, 0.0, 0.1216], ["C", 0.6667, 0.1667, 0.1216], ["C", 0.8333, 0.5, 0.1216], ["C", 0.0, 0.8333, 0.1216], ["C", 0.0, 0.3333, 0.1216], ["Si", 0.1667, 0.6667, 0.1621], ["Si", 0.3333, 0.0, 0.1621], ["Si", 0.1667, 0.1667, 0.1621], ["Si", 0.3333, 0.5, 0.1621], ["Si", 0.5, 0.8333, 0.1621], ["Si", 0.5, 0.3333, 0.1621], ["Si", 0.6667, 0.6667, 0.1621], ["Si", 0.8333, 0.0, 0.1621], ["Si", 0.6667, 0.1667, 0.1621], ["Si", 0.8333, 0.5, 0.1621], ["Si", 0.0, 0.8333, 0.1621], ["Si", 0.0, 0.3333, 0.1621], ["C", 1.0, 0.5, 0.1755], ["C", 0.1667, 0.8333, 0.1755], ["C", 0.0, 0.0, 0.1755], ["C", 0.1667, 0.3333, 0.1755], ["C", 0.3333, 0.6667, 0.1755], ["C", 0.3333, 0.1667, 0.1755], ["C", 0.5, 0.5, 0.1755], ["C", 0.6667, 0.8333, 0.1755], ["C", 0.5, 1.0, 0.1755], ["C", 0.6667, 0.3333, 0.1755], ["C", 0.8333, 0.6667, 0.1755], ["C", 0.8333, 0.1667, 0.1755], ["Si", 1.0, 0.5, 0.2162], ["Si", 0.1667, 0.8333, 0.2162], ["Si", 0.0, 0.0, 0.2162], ["Si", 0.1667, 0.3333, 0.2162], ["Si", 0.3333, 0.6667, 0.2162], ["Si", 0.3333, 0.1667, 0.2162], ["Si", 0.5, 0.5, 0.2162], ["Si", 0.6667, 0.8333, 0.2162], ["Si", 0.5, 1.0, 0.2162], ["Si", 0.6667, 0.3333, 0.2162], ["Si", 0.8333, 0.6667, 0.2162], ["Si", 0.8333, 0.1667, 0.2162], ["C", 0.1667, 0.6667, 0.2297], ["C", 0.3333, 0.0, 0.2297], ["C", 0.1667, 0.1667, 0.2297], ["C", 0.3333, 0.5, 0.2297], ["C", 0.5, 0.8333, 0.2297], ["C", 0.5, 0.3333, 0.2297], ["C", 0.6667, 0.6667, 0.2297], ["C", 0.8333, 0.0, 0.2297], ["C", 0.6667, 0.1667, 0.2297], ["C", 0.8333, 0.5, 0.2297], ["C", 0.0, 0.8333, 0.2297], ["C", 0.0, 0.3333, 0.2297], ["H", 0.1667, 0.6667, 0.2527], ["H", 0.3333, 0.0, 0.2527], ["H", 0.1667, 0.1667, 0.2527], ["H", 0.3333, 0.5, 0.2527], ["H", 0.5, 0.8333, 0.2527], ["H", 0.5, 0.3333, 0.2527], ["H", 0.6667, 0.6667, 0.2527], ["H", 0.8333, 0.0, 0.2527], ["H", 0.6667, 0.1667, 0.2527], ["H", 0.8333, 0.5, 0.2527], ["H", 0.0, 0.8333, 0.2527], ["H", 0.0, 0.3333, 0.2527], ["O", 0.8654, 0.2689, 0.6745], ["N", 0.6828, 0.3576, 0.9608], ["N", 0.9797, 0.3094, 0.7353], ["N", 0.0262, 0.5435, 0.7733], ["Ti", 0.7116, 0.4874, 0.7641], ["O", 0.2459, 0.326, 0.9159], ["In", 0.741, 0.8373, 0.7073], ["In", 0.7531, 0.3412, 0.6424], ["O", 0.9674, 0.0012, 0.8086], ["O", 0.0898, 0.8246, 0.7351], ["O", 0.5063, 0.009, 0.9643], ["O", 0.5017, 0.9897, 0.6229], ["O", 0.5076, 0.6155, 0.7972], ["O", 0.3477, 0.8285, 0.6718], ["In", 0.9117, 0.6437, 0.7128], ["O", 0.6321, 0.8839, 0.7962], ["In", 0.5253, 0.9632, 0.7674], ["In", 0.2852, 0.881, 0.7116], ["N", 0.2186, 0.0136, 0.6839], ["O", 0.253, 0.6544, 0.7233], ["O", 0.1588, 0.8312, 0.9648], ["O", 0.9592, 0.3357, 0.9005], ["O", 0.2062, 0.419, 0.8506], ["In", 0.2803, 0.9862, 0.8932], ["Ti", 0.0161, 0.9573, 0.8432], ["O", 0.1257, 0.0321, 0.9158], ["O", 0.5252, 0.3721, 0.7874], ["In", 0.3723, 0.5456, 0.9327], ["In", 0.0621, 0.4192, 0.6962], ["Ti", 0.6012, 0.2372, 0.8173], ["O", 0.5609, 0.7625, 0.739], ["N", 0.6985, 0.6139, 0.7392], ["O", 0.3276, 0.7715, 0.7809], ["In", 0.5179, 0.8242, 0.6505], ["O", 0.3408, 0.1867, 0.6245], ["O", 0.5003, 0.506, 0.9652], ["In", 0.6831, 0.625, 0.6534], ["N", 0.0207, 0.5181, 0.962], ["O", 0.7976, 0.1685, 0.6206], ["In", 0.186, 0.1626, 0.7075], ["Ti", 0.5912, 0.5243, 0.8182], ["O", 0.8325, 0.1573, 0.9648], ["N", 0.4658, 0.0757, 0.7988], ["N", 0.5032, 0.0318, 0.7268], ["N", 0.7406, 0.4659, 0.8948], ["O", 0.0385, 0.5953, 0.6846], ["N", 0.9776, 0.0018, 0.627], ["O", 0.8355, 0.7815, 0.9138], ["In", 0.9304, 0.6603, 0.8836], ["O", 0.9962, 0.5613, 0.8519], ["O", 0.6745, 0.8303, 0.9653], ["O", 0.5489, 0.6652, 0.681], ["N", 0.1302, 0.3301, 0.6255], ["Ti", 0.8629, 0.3379, 0.7608], ["N", 0.0962, 0.7694, 0.913], ["In", 0.9416, 0.5968, 0.8109], ["O", 0.2352, 0.6088, 0.9087], ["Ti", 0.2259, 0.6081, 0.7603], ["In", 0.5346, 0.9714, 0.874], ["N", 0.6878, 0.1539, 0.8445], ["O", 0.5033, 0.4955, 0.6246], ["Ti", 0.6846, 0.7558, 0.8833], ["In", 0.6601, 0.9779, 0.9405], ["O", 0.5613, 0.357, 0.8424], ["O", 0.8403, 0.1572, 0.7787], ["O", 0.6676, 0.1516, 0.9147], ["In", 0.1592, 0.6644, 0.6465], ["O", 0.771, 0.3642, 0.7981], ["Ti", 0.6697, 0.7365, 0.7681], ["N", 0.2365, 0.3755, 0.6889], ["O", 0.9835, 0.4964, 0.6237], ["N", 0.5677, 0.6155, 0.852], ["N", 0.3341, 0.1753, 0.9629], ["O", 0.1601, 0.3196, 0.9665], ["N", 0.5547, 0.5748, 0.9064], ["O", 0.6928, 0.3189, 0.7414], ["O", 0.0817, 0.8249, 0.8067], ["O", 0.9308, 0.0569, 0.7109], ["O", 0.9777, 0.0865, 0.8613], ["In", 0.0354, 0.8898, 0.6536], ["O", 0.2989, 0.4815, 0.7581], ["In", 0.3084, 0.36, 0.6465], ["Ti", 0.1859, 0.1822, 0.9446], ["N", 0.9192, 0.5425, 0.7553], ["In", 0.6842, 0.5459, 0.9392], ["In", 0.8084, 0.0616, 0.8209], ["O", 0.8639, 0.7693, 0.6832], ["In", 0.409, 0.5482, 0.7155], ["N", 0.1384, 0.1378, 0.7555], ["In", 0.8619, 0.3375, 0.9401], ["In", 0.9393, 0.1519, 0.6473], ["In", 0.6793, 0.1035, 0.698], ["In", 0.5665, 0.3031, 0.7057], ["O", 0.8403, 0.9021, 0.7571], ["O", 0.7157, 0.4713, 0.6785], ["N", 0.3327, 0.6775, 0.9621], ["N", 0.3777, 0.7853, 0.8443], ["In", 0.3642, 0.0298, 0.6496], ["O", 0.8717, 0.7857, 0.8584], ["O", 0.8567, 0.6947, 0.9652], ["Ti", 0.1716, 0.6721, 0.9419], ["N", 0.1719, 0.8471, 0.6266], ["Ti", 0.5248, 0.7467, 0.8284], ["Ti", 0.0041, 0.8518, 0.9356], ["Ti", 0.9541, 0.1295, 0.7485], ["In", 0.0407, 0.9142, 0.7704], ["In", 0.1037, 0.2769, 0.8825], ["O", 0.5664, 0.1787, 0.6709], ["O", 0.4135, 0.3349, 0.7247], ["In", 0.2085, 0.5986, 0.8647], ["O", 0.1996, 0.9867, 0.8521], ["N", 0.763, 0.6295, 0.7972], ["In", 0.2956, 0.8972, 0.8186], ["O", 0.7077, 0.9586, 0.6746], ["O", 0.657, 0.8022, 0.6233], ["O", 0.6774, 0.8855, 0.851], ["O", 0.8395, 0.6642, 0.6238], ["O", 0.0194, 0.0077, 0.9651], ["In", 0.7869, 0.3098, 0.8764], ["Ti", 0.5507, 0.424, 0.8818], ["In", 0.3335, 0.3104, 0.7677], ["O", 0.6099, 0.863, 0.9024], ["O", 0.4483, 0.2488, 0.8992], ["O", 0.3348, 0.6638, 0.6244], ["In", 0.5071, 0.1831, 0.9384]]}, "structure_after_r2scan": {"lattice_angstrom": [[9.228, 5.328, 0.0], [-9.228, 5.328, 0.0], [0.0, 0.0, 46.591]], "sites_fractional": [["Si", 0.9951, 0.4975, 0.5882], ["Si", 0.165, 0.8365, 0.5897], ["Si", 0.9951, 0.003, 0.59], ["Si", 0.1517, 0.3268, 0.5886], ["Si", 0.33, 0.6628, 0.5885], ["Si", 0.3322, 0.1693, 0.589], ["Si", 0.4985, 0.4984, 0.5883], ["Si", 0.665, 0.8279, 0.5882], ["Si", 0.4984, 0.998, 0.588], ["Si", 0.6653, 0.3334, 0.5882], ["Si", 0.8352, 0.6682, 0.5883], ["Si", 0.8231, 0.1664, 0.5864], ["C", 0.1643, 0.6665, 0.5758], ["C", 0.332, 0.0014, 0.5756], ["C", 0.164, 0.165, 0.5751], ["C", 0.3285, 0.4952, 0.5757], ["C", 0.4979, 0.8299, 0.5751], ["C", 0.4977, 0.3333, 0.575], ["C", 0.6656, 0.6633, 0.5746], ["C", 0.8289, 0.9994, 0.5752], ["C", 0.659, 0.1648, 0.5732], ["C", 0.8322, 0.5013, 0.5744], ["C", 0.9991, 0.8365, 0.5754], ["C", 0.9926, 0.332, 0.5736], ["Si", 0.1661, 0.6668, 0.5347], ["Si", 0.3331, 0.0006, 0.5346], ["Si", 0.1662, 0.1663, 0.5344], ["Si", 0.3322, 0.4987, 0.5346], ["Si", 0.4997, 0.8328, 0.5344], ["Si", 0.5, 0.3332, 0.5343], ["Si", 0.6665, 0.6657, 0.5342], ["Si", 0.8327, 0.9997, 0.5344], ["Si", 0.665, 0.1667, 0.5336], ["Si", 0.833, 0.4999, 0.5342], ["Si", 0.0001, 0.8344, 0.5347], ["Si", 0.999, 0.3333, 0.5338], ["C", 0.1667, 0.5, 0.5207], ["C", 0.3333, 0.8333, 0.5207], ["C", 0.1667, 1.0, 0.5207], ["C", 0.3333, 0.3333, 0.5207], ["C", 0.5, 0.6667, 0.5207], ["C", 0.5, 0.1667, 0.5207], ["C", 0.6667, 0.5, 0.5207], ["C", 0.8333, 0.8333, 0.5207], ["C", 0.6667, 1.0, 0.5207], ["C", 0.8333, 0.3333, 0.5207], ["C", 0.0, 0.6667, 0.5207], ["C", 0.0, 0.1667, 0.5207], ["Si", 0.1667, 0.5, 0.4801], ["Si", 0.3333, 0.8333, 0.4801], ["Si", 0.1667, 1.0, 0.4801], ["Si", 0.3333, 0.3333, 0.4801], ["Si", 0.5, 0.6667, 0.4801], ["Si", 0.5, 0.1667, 0.4801], ["Si", 0.6667, 0.5, 0.4801], ["Si", 0.8333, 0.8333, 0.4801], ["Si", 0.6667, 1.0, 0.4801], ["Si", 0.8333, 0.3333, 0.4801], ["Si", 0.0, 0.6667, 0.4801], ["Si", 0.0, 0.1667, 0.4801], ["C", 0.1667, 0.6667, 0.4666], ["C", 0.3333, 0.0, 0.4666], ["C", 0.1667, 0.1667, 0.4666], ["C", 0.3333, 0.5, 0.4666], ["C", 0.5, 0.8333, 0.4666], ["C", 0.5, 0.3333, 0.4666], ["C", 0.6667, 0.6667, 0.4666], ["C", 0.8333, 0.0, 0.4666], ["C", 0.6667, 0.1667, 0.4666], ["C", 0.8333, 0.5, 0.4666], ["C", 0.0, 0.8333, 0.4666], ["C", 0.0, 0.3333, 0.4666], ["Si", 0.1667, 0.6667, 0.426], ["Si", 0.3333, 0.0, 0.426], ["Si", 0.1667, 0.1667, 0.426], ["Si", 0.3333, 0.5, 0.426], ["Si", 0.5, 0.8333, 0.426], ["Si", 0.5, 0.3333, 0.426], ["Si", 0.6667, 0.6667, 0.426], ["Si", 0.8333, 0.0, 0.426], ["Si", 0.6667, 0.1667, 0.426], ["Si", 0.8333, 0.5, 0.426], ["Si", 0.0, 0.8333, 0.426], ["Si", 0.0, 0.3333, 0.426], ["C", 1.0, 0.5, 0.4127], ["C", 0.1667, 0.8333, 0.4127], ["C", 0.0, 0.0, 0.4127], ["C", 0.1667, 0.3333, 0.4127], ["C", 0.3333, 0.6667, 0.4127], ["C", 0.3333, 0.1667, 0.4127], ["C", 0.5, 0.5, 0.4127], ["C", 0.6667, 0.8333, 0.4127], ["C", 0.5, 1.0, 0.4127], ["C", 0.6667, 0.3333, 0.4127], ["C", 0.8333, 0.6667, 0.4127], ["C", 0.8333, 0.1667, 0.4127], ["Si", 1.0, 0.5, 0.372], ["Si", 0.1667, 0.8333, 0.372], ["Si", 0.0, 0.0, 0.372], ["Si", 0.1667, 0.3333, 0.372], ["Si", 0.3333, 0.6667, 0.372], ["Si", 0.3333, 0.1667, 0.372], ["Si", 0.5, 0.5, 0.372], ["Si", 0.6667, 0.8333, 0.372], ["Si", 0.5, 1.0, 0.372], ["Si", 0.6667, 0.3333, 0.372], ["Si", 0.8333, 0.6667, 0.372], ["Si", 0.8333, 0.1667, 0.372], ["C", 0.1667, 0.6667, 0.3585], ["C", 0.3333, 0.0, 0.3585], ["C", 0.1667, 0.1667, 0.3585], ["C", 0.3333, 0.5, 0.3585], ["C", 0.5, 0.8333, 0.3585], ["C", 0.5, 0.3333, 0.3585], ["C", 0.6667, 0.6667, 0.3585], ["C", 0.8333, 0.0, 0.3585], ["C", 0.6667, 0.1667, 0.3585], ["C", 0.8333, 0.5, 0.3585], ["C", 0.0, 0.8333, 0.3585], ["C", 0.0, 0.3333, 0.3585], ["H", 0.1667, 0.6667, 0.3355], ["H", 0.3333, 0.0, 0.3355], ["H", 0.1667, 0.1667, 0.3355], ["H", 0.3333, 0.5, 0.3355], ["H", 0.5, 0.8333, 0.3355], ["H", 0.5, 0.3333, 0.3355], ["H", 0.6667, 0.6667, 0.3355], ["H", 0.8333, 0.0, 0.3355], ["H", 0.6667, 0.1667, 0.3355], ["H", 0.8333, 0.5, 0.3355], ["H", 0.0, 0.8333, 0.3355], ["H", 0.0, 0.3333, 0.3355], ["Si", 0.007, 0.5046, 0.9992], ["Si", 0.1677, 0.8335, 0.0004], ["Si", 0.0034, 0.9998, 0.0009], ["Si", 0.1674, 0.3324, 0.0007], ["Si", 0.338, 0.6687, 0.9985], ["Si", 0.3362, 0.1675, 0.9998], ["Si", 0.5005, 0.4994, 0.0005], ["Si", 0.6698, 0.8301, 0.0001], ["Si", 0.5014, 0.9989, 0.0001], ["Si", 0.6726, 0.3367, 0.9984], ["Si", 0.8399, 0.6709, 0.0008], ["Si", 0.8335, 0.1622, 1.0], ["C", 0.1714, 0.6691, 0.0134], ["C", 0.3352, 0.0001, 0.0131], ["C", 0.1692, 0.1668, 0.014], ["C", 0.3343, 0.5005, 0.0132], ["C", 0.5037, 0.8338, 0.0132], ["C", 0.5041, 0.3336, 0.0129], ["C", 0.6695, 0.6648, 0.0137], ["C", 0.836, 0.9987, 0.0135], ["C", 0.6688, 0.1677, 0.0128], ["C", 0.8379, 0.502, 0.0128], ["C", 0.0036, 0.8352, 0.0143], ["C", 0.9998, 0.3328, 0.0128], ["Si", 0.1676, 0.667, 0.0538], ["Si", 0.3335, 0.9999, 0.0539], ["Si", 0.1673, 0.1665, 0.0542], ["Si", 0.3334, 0.5004, 0.0538], ["Si", 0.5003, 0.8332, 0.0537], ["Si", 0.5009, 0.3332, 0.0537], ["Si", 0.667, 0.6662, 0.0541], ["Si", 0.8337, 0.9998, 0.054], ["Si", 0.667, 0.1672, 0.0536], ["Si", 0.8338, 0.5, 0.0537], ["Si", 0.0006, 0.8336, 0.0545], ["Si", 0.9995, 0.3333, 0.0537], ["C", 0.1667, 0.5, 0.0674], ["C", 0.3333, 0.8333, 0.0674], ["C", 0.1667, 1.0, 0.0674], ["C", 0.3333, 0.3333, 0.0674], ["C", 0.5, 0.6667, 0.0674], ["C", 0.5, 0.1667, 0.0674], ["C", 0.6667, 0.5, 0.0674], ["C", 0.8333, 0.8333, 0.0674], ["C", 0.6667, 1.0, 0.0674], ["C", 0.8333, 0.3333, 0.0674], ["C", 0.0, 0.6667, 0.0674], ["C", 0.0, 0.1667, 0.0674], ["Si", 0.1667, 0.5, 0.1081], ["Si", 0.3333, 0.8333, 0.1081], ["Si", 0.1667, 1.0, 0.1081], ["Si", 0.3333, 0.3333, 0.1081], ["Si", 0.5, 0.6667, 0.1081], ["Si", 0.5, 0.1667, 0.1081], ["Si", 0.6667, 0.5, 0.1081], ["Si", 0.8333, 0.8333, 0.1081], ["Si", 0.6667, 1.0, 0.1081], ["Si", 0.8333, 0.3333, 0.1081], ["Si", 0.0, 0.6667, 0.1081], ["Si", 0.0, 0.1667, 0.1081], ["C", 0.1667, 0.6667, 0.1216], ["C", 0.3333, 0.0, 0.1216], ["C", 0.1667, 0.1667, 0.1216], ["C", 0.3333, 0.5, 0.1216], ["C", 0.5, 0.8333, 0.1216], ["C", 0.5, 0.3333, 0.1216], ["C", 0.6667, 0.6667, 0.1216], ["C", 0.8333, 0.0, 0.1216], ["C", 0.6667, 0.1667, 0.1216], ["C", 0.8333, 0.5, 0.1216], ["C", 0.0, 0.8333, 0.1216], ["C", 0.0, 0.3333, 0.1216], ["Si", 0.1667, 0.6667, 0.1621], ["Si", 0.3333, 0.0, 0.1621], ["Si", 0.1667, 0.1667, 0.1621], ["Si", 0.3333, 0.5, 0.1621], ["Si", 0.5, 0.8333, 0.1621], ["Si", 0.5, 0.3333, 0.1621], ["Si", 0.6667, 0.6667, 0.1621], ["Si", 0.8333, 0.0, 0.1621], ["Si", 0.6667, 0.1667, 0.1621], ["Si", 0.8333, 0.5, 0.1621], ["Si", 0.0, 0.8333, 0.1621], ["Si", 0.0, 0.3333, 0.1621], ["C", 1.0, 0.5, 0.1755], ["C", 0.1667, 0.8333, 0.1755], ["C", 0.0, 0.0, 0.1755], ["C", 0.1667, 0.3333, 0.1755], ["C", 0.3333, 0.6667, 0.1755], ["C", 0.3333, 0.1667, 0.1755], ["C", 0.5, 0.5, 0.1755], ["C", 0.6667, 0.8333, 0.1755], ["C", 0.5, 1.0, 0.1755], ["C", 0.6667, 0.3333, 0.1755], ["C", 0.8333, 0.6667, 0.1755], ["C", 0.8333, 0.1667, 0.1755], ["Si", 1.0, 0.5, 0.2162], ["Si", 0.1667, 0.8333, 0.2162], ["Si", 0.0, 0.0, 0.2162], ["Si", 0.1667, 0.3333, 0.2162], ["Si", 0.3333, 0.6667, 0.2162], ["Si", 0.3333, 0.1667, 0.2162], ["Si", 0.5, 0.5, 0.2162], ["Si", 0.6667, 0.8333, 0.2162], ["Si", 0.5, 1.0, 0.2162], ["Si", 0.6667, 0.3333, 0.2162], ["Si", 0.8333, 0.6667, 0.2162], ["Si", 0.8333, 0.1667, 0.2162], ["C", 0.1667, 0.6667, 0.2297], ["C", 0.3333, 0.0, 0.2297], ["C", 0.1667, 0.1667, 0.2297], ["C", 0.3333, 0.5, 0.2297], ["C", 0.5, 0.8333, 0.2297], ["C", 0.5, 0.3333, 0.2297], ["C", 0.6667, 0.6667, 0.2297], ["C", 0.8333, 0.0, 0.2297], ["C", 0.6667, 0.1667, 0.2297], ["C", 0.8333, 0.5, 0.2297], ["C", 0.0, 0.8333, 0.2297], ["C", 0.0, 0.3333, 0.2297], ["H", 0.1667, 0.6667, 0.2527], ["H", 0.3333, 0.0, 0.2527], ["H", 0.1667, 0.1667, 0.2527], ["H", 0.3333, 0.5, 0.2527], ["H", 0.5, 0.8333, 0.2527], ["H", 0.5, 0.3333, 0.2527], ["H", 0.6667, 0.6667, 0.2527], ["H", 0.8333, 0.0, 0.2527], ["H", 0.6667, 0.1667, 0.2527], ["H", 0.8333, 0.5, 0.2527], ["H", 0.0, 0.8333, 0.2527], ["H", 0.0, 0.3333, 0.2527], ["O", 0.868, 0.27, 0.6766], ["N", 0.6845, 0.3469, 0.9601], ["N", 0.0197, 0.3109, 0.7406], ["N", 0.0198, 0.5158, 0.7782], ["Ti", 0.7123, 0.4398, 0.7647], ["O", 0.2439, 0.3095, 0.9148], ["In", 0.7066, 0.834, 0.7058], ["In", 0.7509, 0.3393, 0.6421], ["O", 0.9752, 0.9792, 0.8069], ["O", 0.1017, 0.7984, 0.7355], ["O", 0.5017, 0.9998, 0.9646], ["O", 0.5015, 0.9915, 0.6232], ["O", 0.4972, 0.5686, 0.7995], ["O", 0.3427, 0.8175, 0.671], ["In", 0.9147, 0.6504, 0.7119], ["O", 0.6413, 0.8404, 0.7965], ["In", 0.5285, 0.9151, 0.7681], ["In", 0.2942, 0.8515, 0.7126], ["N", 0.2125, 0.9896, 0.6846], ["O", 0.2471, 0.6157, 0.7232], ["O", 0.1545, 0.8247, 0.9648], ["O", 0.9353, 0.2858, 0.9024], ["O", 0.1853, 0.384, 0.8505], ["In", 0.2701, 0.9812, 0.893], ["Ti", 0.0248, 0.9311, 0.8411], ["O", 0.1124, 0.0213, 0.9158], ["O", 0.521, 0.3309, 0.7868], ["In", 0.3662, 0.5264, 0.9335], ["In", 0.0621, 0.4122, 0.6989], ["Ti", 0.5967, 0.197, 0.8168], ["O", 0.5653, 0.7032, 0.7403], ["N", 0.7091, 0.5591, 0.7367], ["O", 0.3209, 0.7253, 0.781], ["In", 0.514, 0.8228, 0.6491], ["O", 0.3411, 0.1831, 0.6248], ["O", 0.4996, 0.4994, 0.9654], ["In", 0.6831, 0.6339, 0.6514], ["N", 0.023, 0.5182, 0.9621], ["O", 0.7993, 0.1739, 0.6205], ["In", 0.2065, 0.1549, 0.7063], ["Ti", 0.5858, 0.4831, 0.8183], ["O", 0.8256, 0.1479, 0.9642], ["N", 0.4695, 0.0345, 0.7972], ["N", 0.52, 0.9332, 0.7243], ["N", 0.7408, 0.4403, 0.8945], ["O", 0.0401, 0.5903, 0.6857], ["N", 0.9894, 0.0127, 0.6272], ["O", 0.8377, 0.7531, 0.9131], ["In", 0.9358, 0.638, 0.8856], ["O", 0.0024, 0.544, 0.8532], ["O", 0.676, 0.8216, 0.9655], ["O", 0.5383, 0.6588, 0.6796], ["N", 0.1194, 0.3056, 0.6249], ["Ti", 0.8766, 0.3169, 0.7631], ["N", 0.1095, 0.7697, 0.9127], ["In", 0.9399, 0.5827, 0.8138], ["O", 0.2246, 0.5837, 0.9092], ["Ti", 0.208, 0.5592, 0.7608], ["In", 0.543, 0.9377, 0.8733], ["N", 0.688, 0.1192, 0.844], ["O", 0.501, 0.4944, 0.6243], ["Ti", 0.6904, 0.729, 0.8846], ["In", 0.6498, 0.9604, 0.9409], ["O", 0.559, 0.3195, 0.8424], ["O", 0.8381, 0.1253, 0.7788], ["O", 0.625, 0.1001, 0.9106], ["In", 0.1542, 0.6604, 0.6464], ["O", 0.7617, 0.3245, 0.7977], ["Ti", 0.6876, 0.7003, 0.7683], ["N", 0.2307, 0.3574, 0.688], ["O", 0.985, 0.4897, 0.6236], ["N", 0.5746, 0.5791, 0.8527], ["N", 0.3311, 0.1673, 0.9625], ["O", 0.1638, 0.319, 0.9657], ["N", 0.5511, 0.5471, 0.9065], ["O", 0.7039, 0.2776, 0.7379], ["O", 0.0874, 0.807, 0.8068], ["O", 0.8702, 0.0467, 0.716], ["O", 0.9779, 0.0572, 0.8592], ["In", 0.0312, 0.8811, 0.6532], ["O", 0.3042, 0.4574, 0.7599], ["In", 0.3066, 0.3527, 0.6457], ["Ti", 0.1818, 0.174, 0.9451], ["N", 0.9256, 0.518, 0.7573], ["In", 0.683, 0.5349, 0.9405], ["In", 0.8125, 0.0292, 0.8216], ["O", 0.8558, 0.7792, 0.6839], ["In", 0.3995, 0.5286, 0.715], ["N", 0.1426, 0.1116, 0.752], ["In", 0.8708, 0.3352, 0.9413], ["In", 0.9136, 0.1321, 0.6494], ["In", 0.6823, 0.1109, 0.7014], ["In", 0.604, 0.3527, 0.7058], ["O", 0.849, 0.8567, 0.7562], ["O", 0.7321, 0.486, 0.6738], ["N", 0.3376, 0.6738, 0.9615], ["N", 0.3847, 0.7562, 0.8453], ["In", 0.3662, 0.0289, 0.6509], ["O", 0.8847, 0.7586, 0.8568], ["O", 0.857, 0.6886, 0.9654], ["Ti", 0.1776, 0.6659, 0.9421], ["N", 0.1732, 0.8459, 0.6266], ["Ti", 0.5299, 0.7085, 0.8287], ["Ti", 0.0085, 0.8421, 0.9378], ["Ti", 0.9575, 0.1134, 0.75], ["In", 0.0579, 0.8983, 0.7695], ["In", 0.0898, 0.2424, 0.8831], ["O", 0.563, 0.1851, 0.6757], ["O", 0.4159, 0.3203, 0.7237], ["In", 0.2098, 0.5719, 0.8651], ["O", 0.2119, 0.9712, 0.8501], ["N", 0.7572, 0.5907, 0.7964], ["In", 0.2982, 0.858, 0.8176], ["O", 0.7051, 0.9694, 0.6712], ["O", 0.6608, 0.8038, 0.6231], ["O", 0.682, 0.8496, 0.8512], ["O", 0.8465, 0.674, 0.6234], ["O", 0.0173, 0.999, 0.9652], ["In", 0.7695, 0.2724, 0.8772], ["Ti", 0.5517, 0.4, 0.8819], ["In", 0.3336, 0.2853, 0.767], ["O", 0.6176, 0.8363, 0.9031], ["O", 0.4387, 0.2165, 0.8979], ["O", 0.3298, 0.656, 0.6242], ["In", 0.5045, 0.1711, 0.9393]]}, "definitions": "The barrier for holes is the channel's valence edge less the insulator's, and that for electrons is the insulator's conduction edge less the channel's. By our own rule, the glass's valence edge passes over one filled level for every 20 anions, which in oxides usually puts it 0.2 to 0.7 eV under the highest, and with nitrogen can put it further. Its conduction edge passes over up to as many empty levels that are spread over fewer than ten atoms.", "notes_on_the_results": {"known_limit": "Against 12 measured cases on GaN and SiC, ten of this method's conduction edges were within about 0.8 eV, as often high as low. MgO's was about 3 eV too low, and that of an oxide of Al and Ti 1.5 eV too high. So a change in the barrier for electrons between insulators was no better than predicting none. "}, "run_times": ["r²SCAN and HSE06 on the channel's crystal (8 atoms): 8 s on 16 vCPUs (Intel Xeon).", "melt, quench and vibrations of the glass with PET-MAD, 6 runs (112 atoms): 2,014 to 2,406 s each on 4 vCPUs (AMD EPYC).", "r²SCAN relaxation of the glass in the DFT code, 6 runs (112 atoms): 240 to 973 s each on 16 vCPUs (AMD EPYC, Intel Xeon).", "levels of the glass in the DFT code, once with HSE06 and twice with dielectric-dependent PBE0, 6 runs (112 atoms): 362 to 804 s each on 16 vCPUs (AMD EPYC, Intel Xeon).", "melt and quench of the insulator on the channel with PET-MAD, 10 runs (293 atoms): 785 to 4,073 s each on 16 vCPUs (AMD EPYC, Intel Xeon).", "r²SCAN relaxation of the stack in the DFT code, 10 runs (389 atoms): 314 to 1,133 s each on 16 vCPUs (AMD EPYC, Intel Xeon)."]}